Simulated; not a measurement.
{"material": "amorphous B₀.₆Ta₀.₄O₁.₉ on GaN", "family": "amorphous insulators on GaN and silicon carbide", "design": {"channel": "GaN", "host": "B", "guest": "Ta", "share": 0.4, "nitrogen": 0}, "what": "one periodic stack of amorphous B₀.₆Ta₀.₄O₁.₉ and GaN(0001), with two interfaces", "formula": "Ga120Ta16B24H18N120O85", "method": "Quenched from the melt with the learned potential PET-MAD, and partly relaxed in r²SCAN with the channel's inner planes held. The barriers use this stack's line-up, HSE06 edges for the channel, and dielectric-dependent PBE0 edges for the vibrating glass. The channel is two mirrored halves, whose backs are capped with hydrogen and face each other across a gap.", "check_against_measurements": {"summary": "Barriers for holes were compared with 18 photoemission values from three groups, mostly of simple oxides on GaN. A change of insulator within one group's values was 0.63 eV off, against 1.03 eV for predicting no change, but among the metal oxides alone it was hardly better than predicting no change. Barriers for electrons failed the same check (1.6 eV off, no better than no change), and oxynitrides, the interface's own dipole and the other properties are unchecked.", "properties": {"barrier for holes": {"bar": "missed, with an error in a change of 0.63 eV, where 0.5 was allowed and predicting no change gives 1.03", "least_change_taken_as_resolved": "0.65 eV"}}, "failed": {"barrier for electrons": "an error in a change of 1.63 eV, against a bar of 0.50 and 1.60 for predicting no change"}}, "known_limit": "Against 12 measured cases on GaN and SiC, ten of this method's conduction edges were within about 0.8 eV, as often high as low. MgO's was about 3 eV too low, and that of an oxide of Al and Ti 1.5 eV too high. So a change in the barrier for electrons between insulators was no better than predicting none.", "caveats": ["By our own rule, a cell is partly crystallised if its cations' strongest Bragg peak is over half a perfect crystal's. Glassy ones have 0.15 to 0.4 of it, and some lie between.", "The hybrid's gaps of these glasses can miss those of real films by about 2 eV either way. Silica's is 9.9 eV against a measured 8.9 (Afanas'ev and Stesmans, 2000), and MgO's barriers on GaN are 2.3 eV for holes and 0.1 for electrons, against a measured 1.2 and 2.8 (Supardan and colleagues, 2019)."], "quench_ps": 13.8, "partly_crystallised": false, "strongest_bragg_peak_of_the_cations": 0.177, "barriers_ev": {"electrons": 1.399, "holes": 2.216}, "r2scan_gap_at_one_k_point_ev": 2.292, "largest_force_left_ev_angstrom": 0.18, "structure_from_learned_potential": {"lattice_angstrom": [[9.567, 5.524, 0.0], [-9.567, 5.524, 0.0], [0.0, 0.0, 46.612]], "sites_fractional": [["Ga", 0.0013, 0.4948, 0.6033], ["Ga", 0.1678, 0.8319, 0.5995], ["Ga", 0.0026, 0.0019, 0.6001], ["Ga", 0.1642, 0.3344, 0.6005], ["Ga", 0.3352, 0.666, 0.6011], ["Ga", 0.3308, 0.1663, 0.6026], ["Ga", 0.4981, 0.5036, 0.6007], ["Ga", 0.6686, 0.8353, 0.6014], ["Ga", 0.4988, 0.0021, 0.6018], ["Ga", 0.6673, 0.3344, 0.6011], ["Ga", 0.8384, 0.6768, 0.6025], ["Ga", 0.8288, 0.1614, 0.6005], ["N", 0.1659, 0.6624, 0.5883], ["N", 0.3333, 0.0017, 0.588], ["N", 0.1681, 0.1697, 0.5877], ["N", 0.3305, 0.4987, 0.5864], ["N", 0.5012, 0.8366, 0.5883], ["N", 0.4995, 0.3344, 0.5892], ["N", 0.6684, 0.6689, 0.588], ["N", 0.8339, 0.9996, 0.5868], ["N", 0.6654, 0.1677, 0.5875], ["N", 0.8364, 0.505, 0.5904], ["N", 0.0051, 0.8361, 0.5866], ["N", 0.9935, 0.3279, 0.5872], ["Ga", 0.1664, 0.6652, 0.5464], ["Ga", 0.3336, 0.0006, 0.5462], ["Ga", 0.167, 0.1672, 0.5462], ["Ga", 0.3328, 0.4997, 0.5456], ["Ga", 0.5003, 0.8339, 0.5464], ["Ga", 0.4995, 0.3332, 0.5467], ["Ga", 0.6673, 0.6673, 0.5463], ["Ga", 0.8333, 0.0, 0.5457], ["Ga", 0.6666, 0.1665, 0.546], ["Ga", 0.8346, 0.5013, 0.5473], ["Ga", 0.0005, 0.8335, 0.5456], ["Ga", 0.999, 0.3326, 0.546], ["N", 0.0, 0.5, 0.5325], ["N", 0.1667, 0.8333, 0.5325], ["N", 0.0, 0.0, 0.5325], ["N", 0.1667, 0.3333, 0.5325], ["N", 0.3333, 0.6667, 0.5325], ["N", 0.3333, 0.1667, 0.5325], ["N", 0.5, 0.5, 0.5325], ["N", 0.6667, 0.8333, 0.5325], ["N", 0.5, 0.0, 0.5325], ["N", 0.6667, 0.3333, 0.5325], ["N", 0.8333, 0.6667, 0.5325], ["N", 0.8333, 0.1667, 0.5325], ["Ga", 0.0, 0.5, 0.4905], ["Ga", 0.1667, 0.8333, 0.4905], ["Ga", 0.0, 0.0, 0.4905], ["Ga", 0.1667, 0.3333, 0.4905], ["Ga", 0.3333, 0.6667, 0.4905], ["Ga", 0.3333, 0.1667, 0.4905], ["Ga", 0.5, 0.5, 0.4905], ["Ga", 0.6667, 0.8333, 0.4905], ["Ga", 0.5, 0.0, 0.4905], ["Ga", 0.6667, 0.3333, 0.4905], ["Ga", 0.8333, 0.6667, 0.4905], ["Ga", 0.8333, 0.1667, 0.4905], ["N", 0.1667, 0.6667, 0.4768], ["N", 0.3333, 1.0, 0.4768], ["N", 0.1667, 0.1667, 0.4768], ["N", 0.3333, 0.5, 0.4768], ["N", 0.5, 0.8333, 0.4768], ["N", 0.5, 0.3333, 0.4768], ["N", 0.6667, 0.6667, 0.4768], ["N", 0.8333, 1.0, 0.4768], ["N", 0.6667, 0.1667, 0.4768], ["N", 0.8333, 0.5, 0.4768], ["N", 0.0, 0.8333, 0.4768], ["N", 1.0, 0.3333, 0.4768], ["Ga", 0.1667, 0.6667, 0.4348], ["Ga", 0.3333, 1.0, 0.4348], ["Ga", 0.1667, 0.1667, 0.4348], ["Ga", 0.3333, 0.5, 0.4348], ["Ga", 0.5, 0.8333, 0.4348], ["Ga", 0.5, 0.3333, 0.4348], ["Ga", 0.6667, 0.6667, 0.4348], ["Ga", 0.8333, 1.0, 0.4348], ["Ga", 0.6667, 0.1667, 0.4348], ["Ga", 0.8333, 0.5, 0.4348], ["Ga", 0.0, 0.8333, 0.4348], ["Ga", 1.0, 0.3333, 0.4348], ["N", 0.0, 0.5, 0.4211], ["N", 0.1667, 0.8333, 0.4211], ["N", 0.0, 0.0, 0.4211], ["N", 0.1667, 0.3333, 0.4211], ["N", 0.3333, 0.6667, 0.4211], ["N", 0.3333, 0.1667, 0.4211], ["N", 0.5, 0.5, 0.4211], ["N", 0.6667, 0.8333, 0.4211], ["N", 0.5, 0.0, 0.4211], ["N", 0.6667, 0.3333, 0.4211], ["N", 0.8333, 0.6667, 0.4211], ["N", 0.8333, 0.1667, 0.4211], ["Ga", 0.0, 0.5, 0.3791], ["Ga", 0.1667, 0.8333, 0.3791], ["Ga", 0.0, 0.0, 0.3791], ["Ga", 0.1667, 0.3333, 0.3791], ["Ga", 0.3333, 0.6667, 0.3791], ["Ga", 0.3333, 0.1667, 0.3791], ["Ga", 0.5, 0.5, 0.3791], ["Ga", 0.6667, 0.8333, 0.3791], ["Ga", 0.5, 0.0, 0.3791], ["Ga", 0.6667, 0.3333, 0.3791], ["Ga", 0.8333, 0.6667, 0.3791], ["Ga", 0.8333, 0.1667, 0.3791], ["N", 0.1667, 0.6667, 0.3653], ["N", 0.3333, 1.0, 0.3653], ["N", 0.1667, 0.1667, 0.3653], ["N", 0.3333, 0.5, 0.3653], ["N", 0.5, 0.8333, 0.3653], ["N", 0.5, 0.3333, 0.3653], ["N", 0.6667, 0.6667, 0.3653], ["N", 0.8333, 1.0, 0.3653], ["N", 0.6667, 0.1667, 0.3653], ["N", 0.8333, 0.5, 0.3653], ["N", 0.0, 0.8333, 0.3653], ["N", 1.0, 0.3333, 0.3653], ["H", 0.3333, 1.0, 0.3435], ["H", 0.1667, 0.1667, 0.3435], ["H", 0.3333, 0.5, 0.3435], ["H", 0.5, 0.8333, 0.3435], ["H", 0.6667, 0.6667, 0.3435], ["H", 0.6667, 0.1667, 0.3435], ["H", 0.8333, 0.5, 0.3435], ["H", 0.0, 0.8333, 0.3435], ["H", 1.0, 0.3333, 0.3435], ["Ga", 0.0007, 0.497, 0.0007], ["Ga", 0.1638, 0.8311, 0.0014], ["Ga", 0.0022, 0.0044, 0.9976], ["Ga", 0.1607, 0.329, 0.9998], ["Ga", 0.3289, 0.6622, 0.0019], ["Ga", 0.3351, 0.1668, 0.0003], ["Ga", 0.4976, 0.4973, 0.999], ["Ga", 0.6672, 0.8334, 0.9999], ["Ga", 0.4981, 0.9974, 0.0029], ["Ga", 0.6664, 0.3326, 0.0007], ["Ga", 0.8328, 0.662, 0.999], ["Ga", 0.8306, 0.1695, 0.9995], ["N", 0.1654, 0.667, 0.0144], ["N", 0.331, 0.9984, 0.0145], ["N", 0.1691, 0.1663, 0.0135], ["N", 0.3291, 0.4958, 0.0134], ["N", 0.4989, 0.8298, 0.0145], ["N", 0.498, 0.3332, 0.014], ["N", 0.6659, 0.6656, 0.0126], ["N", 0.8329, 0.0011, 0.0125], ["N", 0.6624, 0.1644, 0.0145], ["N", 0.8352, 0.4987, 0.0144], ["N", 0.9972, 0.8344, 0.0123], ["N", 0.998, 0.3306, 0.0152], ["Ga", 0.1662, 0.6664, 0.0561], ["Ga", 0.3329, 0.0002, 0.0561], ["Ga", 0.1669, 0.1666, 0.0552], ["Ga", 0.3325, 0.4985, 0.0554], ["Ga", 0.5003, 0.8327, 0.0561], ["Ga", 0.4996, 0.3334, 0.0555], ["Ga", 0.6666, 0.6663, 0.0549], ["Ga", 0.8339, 0.0008, 0.0548], ["Ga", 0.6671, 0.1671, 0.0559], ["Ga", 0.834, 0.5, 0.0556], ["Ga", 0.9991, 0.8339, 0.0549], ["Ga", 0.9999, 0.333, 0.056], ["N", 0.0, 0.5, 0.0695], ["N", 0.1667, 0.8333, 0.0695], ["N", 0.0, 0.0, 0.0695], ["N", 0.1667, 0.3333, 0.0695], ["N", 0.3333, 0.6667, 0.0695], ["N", 0.3333, 0.1667, 0.0695], ["N", 0.5, 0.5, 0.0695], ["N", 0.6667, 0.8333, 0.0695], ["N", 0.5, 0.0, 0.0695], ["N", 0.6667, 0.3333, 0.0695], ["N", 0.8333, 0.6667, 0.0695], ["N", 0.8333, 0.1667, 0.0695], ["Ga", 0.0, 0.5, 0.1114], ["Ga", 0.1667, 0.8333, 0.1114], ["Ga", 0.0, 0.0, 0.1114], ["Ga", 0.1667, 0.3333, 0.1114], ["Ga", 0.3333, 0.6667, 0.1114], ["Ga", 0.3333, 0.1667, 0.1114], ["Ga", 0.5, 0.5, 0.1114], ["Ga", 0.6667, 0.8333, 0.1114], ["Ga", 0.5, 0.0, 0.1114], ["Ga", 0.6667, 0.3333, 0.1114], ["Ga", 0.8333, 0.6667, 0.1114], ["Ga", 0.8333, 0.1667, 0.1114], ["N", 0.1667, 0.6667, 0.1252], ["N", 0.3333, 1.0, 0.1252], ["N", 0.1667, 0.1667, 0.1252], ["N", 0.3333, 0.5, 0.1252], ["N", 0.5, 0.8333, 0.1252], ["N", 0.5, 0.3333, 0.1252], ["N", 0.6667, 0.6667, 0.1252], ["N", 0.8333, 1.0, 0.1252], ["N", 0.6667, 0.1667, 0.1252], ["N", 0.8333, 0.5, 0.1252], ["N", 0.0, 0.8333, 0.1252], ["N", 1.0, 0.3333, 0.1252], ["Ga", 0.1667, 0.6667, 0.1672], ["Ga", 0.3333, 1.0, 0.1672], ["Ga", 0.1667, 0.1667, 0.1672], ["Ga", 0.3333, 0.5, 0.1672], ["Ga", 0.5, 0.8333, 0.1672], ["Ga", 0.5, 0.3333, 0.1672], ["Ga", 0.6667, 0.6667, 0.1672], ["Ga", 0.8333, 1.0, 0.1672], ["Ga", 0.6667, 0.1667, 0.1672], ["Ga", 0.8333, 0.5, 0.1672], ["Ga", 0.0, 0.8333, 0.1672], ["Ga", 1.0, 0.3333, 0.1672], ["N", 0.0, 0.5, 0.1809], ["N", 0.1667, 0.8333, 0.1809], ["N", 0.0, 0.0, 0.1809], ["N", 0.1667, 0.3333, 0.1809], ["N", 0.3333, 0.6667, 0.1809], ["N", 0.3333, 0.1667, 0.1809], ["N", 0.5, 0.5, 0.1809], ["N", 0.6667, 0.8333, 0.1809], ["N", 0.5, 0.0, 0.1809], ["N", 0.6667, 0.3333, 0.1809], ["N", 0.8333, 0.6667, 0.1809], ["N", 0.8333, 0.1667, 0.1809], ["Ga", 0.0, 0.5, 0.2229], ["Ga", 0.1667, 0.8333, 0.2229], ["Ga", 0.0, 0.0, 0.2229], ["Ga", 0.1667, 0.3333, 0.2229], ["Ga", 0.3333, 0.6667, 0.2229], ["Ga", 0.3333, 0.1667, 0.2229], ["Ga", 0.5, 0.5, 0.2229], ["Ga", 0.6667, 0.8333, 0.2229], ["Ga", 0.5, 0.0, 0.2229], ["Ga", 0.6667, 0.3333, 0.2229], ["Ga", 0.8333, 0.6667, 0.2229], ["Ga", 0.8333, 0.1667, 0.2229], ["N", 0.1667, 0.6667, 0.2366], ["N", 0.3333, 1.0, 0.2366], ["N", 0.1667, 0.1667, 0.2366], ["N", 0.3333, 0.5, 0.2366], ["N", 0.5, 0.8333, 0.2366], ["N", 0.5, 0.3333, 0.2366], ["N", 0.6667, 0.6667, 0.2366], ["N", 0.8333, 1.0, 0.2366], ["N", 0.6667, 0.1667, 0.2366], ["N", 0.8333, 0.5, 0.2366], ["N", 0.0, 0.8333, 0.2366], ["N", 1.0, 0.3333, 0.2366], ["H", 0.3333, 1.0, 0.2585], ["H", 0.1667, 0.1667, 0.2585], ["H", 0.3333, 0.5, 0.2585], ["H", 0.5, 0.8333, 0.2585], ["H", 0.6667, 0.6667, 0.2585], ["H", 0.6667, 0.1667, 0.2585], ["H", 0.8333, 0.5, 0.2585], ["H", 0.0, 0.8333, 0.2585], ["H", 1.0, 0.3333, 0.2585], ["O", 0.4654, 0.7785, 0.7042], ["Ta", 0.6337, 0.1287, 0.6688], ["O", 0.3495, 0.1425, 0.9602], ["O", 0.2733, 0.4084, 0.7231], ["O", 0.8249, 0.213, 0.9622], ["O", 0.4615, 0.714, 0.9036], ["B", 0.7338, 0.9822, 0.6538], ["O", 0.6436, 0.8452, 0.9598], ["O", 0.3149, 0.0164, 0.7513], ["O", 0.0159, 0.0399, 0.9591], ["B", 0.2455, 0.4313, 0.853], ["B", 0.3265, 0.9376, 0.826], ["O", 0.341, 0.6802, 0.9616], ["O", 0.8302, 0.1214, 0.8492], ["O", 0.7016, 0.7609, 0.8151], ["B", 0.71, 0.3865, 0.6652], ["B", 0.4159, 0.5851, 0.6507], ["O", 0.0001, 0.4491, 0.6415], ["B", 0.8107, 0.4003, 0.8612], ["O", 0.7387, 0.4342, 0.7543], ["Ta", 0.7456, 0.4925, 0.9342], ["O", 0.5317, 0.1692, 0.773], ["O", 0.1844, 0.8463, 0.961], ["O", 0.5013, 0.0251, 0.6413], ["O", 0.744, 0.4745, 0.8558], ["O", 0.8878, 0.8719, 0.6813], ["O", 0.1807, 0.8083, 0.6389], ["O", 0.9665, 0.0876, 0.7244], ["O", 0.6622, 0.839, 0.7466], ["O", 0.2288, 0.6088, 0.7046], ["B", 0.7335, 0.1403, 0.8631], ["O", 0.401, 0.3082, 0.7996], ["O", 0.0336, 0.3366, 0.682], ["O", 0.5717, 0.5554, 0.7699], ["O", 0.079, 0.6946, 0.762], ["O", 0.4829, 0.9468, 0.755], ["O", 0.1142, 0.2946, 0.9612], ["Ta", 0.0398, 0.9933, 0.7041], ["O", 0.4251, 0.9158, 0.9126], ["B", 0.6682, 0.7578, 0.8441], ["B", 0.389, 0.5679, 0.8961], ["O", 0.8614, 0.1692, 0.7985], ["O", 0.5653, 0.7896, 0.8503], ["O", 0.484, 0.5266, 0.6387], ["B", 0.8304, 0.7055, 0.8785], ["O", 0.4749, 0.9717, 0.9624], ["Ta", 0.4696, 0.8601, 0.8721], ["O", 0.2504, 0.9796, 0.8436], ["O", 0.2806, 0.8911, 0.7996], ["O", 0.9748, 0.4804, 0.7255], ["B", 0.3614, 0.6545, 0.696], ["B", 0.9806, 0.9946, 0.8008], ["O", 0.8521, 0.7109, 0.7652], ["B", 0.6421, 0.4377, 0.8357], ["Ta", 0.9635, 0.345, 0.9369], ["Ta", 0.7058, 0.7382, 0.7746], ["O", 0.6602, 0.3569, 0.9629], ["O", 0.5153, 0.4241, 0.843], ["B", 0.3994, 0.3649, 0.8256], ["O", 0.9795, 0.1791, 0.9231], ["B", 0.2949, 0.1947, 0.6659], ["O", 0.8933, 0.9717, 0.7774], ["O", 0.2485, 0.7632, 0.8729], ["B", 0.9075, 0.8619, 0.6514], ["Ta", 0.4835, 0.8153, 0.9419], ["O", 0.2799, 0.3618, 0.8335], ["B", 0.4441, 0.0456, 0.7604], ["Ta", 0.589, 0.9421, 0.7244], ["Ta", 0.8957, 0.1379, 0.7589], ["Ta", 0.1489, 0.8833, 0.7705], ["B", 0.165, 0.8536, 0.6625], ["O", 0.1453, 0.3403, 0.6393], ["O", 0.3436, 0.5441, 0.8686], ["O", 0.0416, 0.3184, 0.7534], ["O", 0.1105, 0.3986, 0.8531], ["O", 0.0792, 0.4418, 0.902], ["O", 0.4746, 0.5023, 0.9607], ["O", 0.3596, 0.6584, 0.6395], ["O", 0.8175, 0.6416, 0.9031], ["O", 0.687, 0.8604, 0.6408], ["O", 0.7279, 0.7241, 0.8655], ["B", 0.8902, 0.1257, 0.8238], ["O", 0.7162, 0.5099, 0.6672], ["O", 0.4161, 0.3096, 0.6764], ["O", 0.7486, 0.1228, 0.7382], ["O", 0.5623, 0.4386, 0.9197], ["O", 0.783, 0.1149, 0.6406], ["O", 0.6224, 0.5779, 0.7056], ["O", 0.3968, 0.5655, 0.681], ["O", 0.9657, 0.7781, 0.8656], ["O", 0.6716, 0.4219, 0.8082], ["O", 0.0624, 0.9167, 0.738], ["O", 0.984, 0.9888, 0.6387], ["Ta", 0.4365, 0.4212, 0.7079], ["O", 0.4384, 0.9371, 0.8379], ["B", 0.7341, 0.5793, 0.6927], ["O", 0.8342, 0.6399, 0.9604], ["Ta", 0.322, 0.9864, 0.941], ["O", 0.8601, 0.6384, 0.7065], ["O", 0.1853, 0.1472, 0.6851], ["O", 0.1453, 0.8912, 0.6865], ["O", 0.0379, 0.4954, 0.9626], ["O", 0.8325, 0.3937, 0.9195], ["B", 0.0368, 0.1616, 0.9475], ["B", 0.4708, 0.4679, 0.9331], ["B", 0.0606, 0.3783, 0.6525], ["O", 0.7247, 0.2575, 0.8625], ["O", 0.6335, 0.0287, 0.8786], ["O", 0.2928, 0.1357, 0.6409], ["O", 0.9501, 0.4689, 0.8638], ["O", 0.9768, 0.0678, 0.8237], ["O", 0.7231, 0.3128, 0.6872], ["O", 0.4641, 0.324, 0.7367], ["B", 0.0479, 0.4364, 0.8743], ["O", 0.6682, 0.3044, 0.6406], ["O", 0.371, 0.4706, 0.915], ["Ta", 0.1554, 0.862, 0.8741], ["O", 0.8654, 0.7359, 0.6398], ["Ta", 0.1035, 0.4207, 0.7168], ["Ta", 0.8997, 0.5846, 0.7419], ["Ta", 0.5554, 0.3532, 0.7745], ["O", 0.5232, 0.0497, 0.7013], ["O", 0.2141, 0.9744, 0.9065], ["O", 0.0683, 0.9429, 0.7991], ["O", 0.7064, 0.0015, 0.6824]]}, "structure_after_r2scan": {"lattice_angstrom": [[9.567, 5.524, 0.0], [-9.567, 5.524, 0.0], [0.0, 0.0, 46.612]], "sites_fractional": [["Ga", 0.0015, 0.4937, 0.6034], ["Ga", 0.1682, 0.8301, 0.5991], ["Ga", 0.0023, 0.9998, 0.6003], ["Ga", 0.1644, 0.3335, 0.6012], ["Ga", 0.3358, 0.6649, 0.6011], ["Ga", 0.3303, 0.1651, 0.6035], ["Ga", 0.4987, 0.502, 0.6004], ["Ga", 0.6688, 0.8334, 0.6016], ["Ga", 0.4987, 0.0009, 0.602], ["Ga", 0.6674, 0.333, 0.6016], ["Ga", 0.8386, 0.6744, 0.6024], ["Ga", 0.8294, 0.1596, 0.6005], ["N", 0.1663, 0.6606, 0.5881], ["N", 0.3336, 0.0013, 0.5883], ["N", 0.1681, 0.1684, 0.5883], ["N", 0.3305, 0.4971, 0.5865], ["N", 0.5021, 0.836, 0.5884], ["N", 0.4994, 0.3321, 0.5895], ["N", 0.6694, 0.6679, 0.588], ["N", 0.8343, 0.9982, 0.587], ["N", 0.6661, 0.1666, 0.5878], ["N", 0.8363, 0.5028, 0.5904], ["N", 0.0054, 0.8346, 0.5867], ["N", 0.9941, 0.3267, 0.5874], ["Ga", 0.1664, 0.6648, 0.5462], ["Ga", 0.3338, 0.0009, 0.5463], ["Ga", 0.1672, 0.1673, 0.5465], ["Ga", 0.3325, 0.4995, 0.5457], ["Ga", 0.5005, 0.834, 0.5465], ["Ga", 0.4994, 0.3328, 0.5468], ["Ga", 0.6675, 0.6673, 0.5463], ["Ga", 0.8334, 0.9998, 0.5457], ["Ga", 0.6667, 0.1665, 0.5461], ["Ga", 0.8344, 0.501, 0.5472], ["Ga", 0.0004, 0.8335, 0.5456], ["Ga", 0.9993, 0.3325, 0.5461], ["N", 0.0, 0.5, 0.5325], ["N", 0.1667, 0.8333, 0.5325], ["N", 0.0, 0.0, 0.5325], ["N", 0.1667, 0.3333, 0.5325], ["N", 0.3333, 0.6667, 0.5325], ["N", 0.3333, 0.1667, 0.5325], ["N", 0.5, 0.5, 0.5325], ["N", 0.6667, 0.8333, 0.5325], ["N", 0.5, 0.0, 0.5325], ["N", 0.6667, 0.3333, 0.5325], ["N", 0.8333, 0.6667, 0.5325], ["N", 0.8333, 0.1667, 0.5325], ["Ga", 0.0, 0.5, 0.4905], ["Ga", 0.1667, 0.8333, 0.4905], ["Ga", 0.0, 0.0, 0.4905], ["Ga", 0.1667, 0.3333, 0.4905], ["Ga", 0.3333, 0.6667, 0.4905], ["Ga", 0.3333, 0.1667, 0.4905], ["Ga", 0.5, 0.5, 0.4905], ["Ga", 0.6667, 0.8333, 0.4905], ["Ga", 0.5, 0.0, 0.4905], ["Ga", 0.6667, 0.3333, 0.4905], ["Ga", 0.8333, 0.6667, 0.4905], ["Ga", 0.8333, 0.1667, 0.4905], ["N", 0.1667, 0.6667, 0.4768], ["N", 0.3333, 1.0, 0.4768], ["N", 0.1667, 0.1667, 0.4768], ["N", 0.3333, 0.5, 0.4768], ["N", 0.5, 0.8333, 0.4768], ["N", 0.5, 0.3333, 0.4768], ["N", 0.6667, 0.6667, 0.4768], ["N", 0.8333, 1.0, 0.4768], ["N", 0.6667, 0.1667, 0.4768], ["N", 0.8333, 0.5, 0.4768], ["N", 0.0, 0.8333, 0.4768], ["N", 1.0, 0.3333, 0.4768], ["Ga", 0.1667, 0.6667, 0.4348], ["Ga", 0.3333, 1.0, 0.4348], ["Ga", 0.1667, 0.1667, 0.4348], ["Ga", 0.3333, 0.5, 0.4348], ["Ga", 0.5, 0.8333, 0.4348], ["Ga", 0.5, 0.3333, 0.4348], ["Ga", 0.6667, 0.6667, 0.4348], ["Ga", 0.8333, 1.0, 0.4348], ["Ga", 0.6667, 0.1667, 0.4348], ["Ga", 0.8333, 0.5, 0.4348], ["Ga", 0.0, 0.8333, 0.4348], ["Ga", 1.0, 0.3333, 0.4348], ["N", 0.0, 0.5, 0.4211], ["N", 0.1667, 0.8333, 0.4211], ["N", 0.0, 0.0, 0.4211], ["N", 0.1667, 0.3333, 0.4211], ["N", 0.3333, 0.6667, 0.4211], ["N", 0.3333, 0.1667, 0.4211], ["N", 0.5, 0.5, 0.4211], ["N", 0.6667, 0.8333, 0.4211], ["N", 0.5, 0.0, 0.4211], ["N", 0.6667, 0.3333, 0.4211], ["N", 0.8333, 0.6667, 0.4211], ["N", 0.8333, 0.1667, 0.4211], ["Ga", 0.0, 0.5, 0.3791], ["Ga", 0.1667, 0.8333, 0.3791], ["Ga", 0.0, 0.0, 0.3791], ["Ga", 0.1667, 0.3333, 0.3791], ["Ga", 0.3333, 0.6667, 0.3791], ["Ga", 0.3333, 0.1667, 0.3791], ["Ga", 0.5, 0.5, 0.3791], ["Ga", 0.6667, 0.8333, 0.3791], ["Ga", 0.5, 0.0, 0.3791], ["Ga", 0.6667, 0.3333, 0.3791], ["Ga", 0.8333, 0.6667, 0.3791], ["Ga", 0.8333, 0.1667, 0.3791], ["N", 0.1667, 0.6667, 0.3653], ["N", 0.3333, 1.0, 0.3653], ["N", 0.1667, 0.1667, 0.3653], ["N", 0.3333, 0.5, 0.3653], ["N", 0.5, 0.8333, 0.3653], ["N", 0.5, 0.3333, 0.3653], ["N", 0.6667, 0.6667, 0.3653], ["N", 0.8333, 1.0, 0.3653], ["N", 0.6667, 0.1667, 0.3653], ["N", 0.8333, 0.5, 0.3653], ["N", 0.0, 0.8333, 0.3653], ["N", 1.0, 0.3333, 0.3653], ["H", 0.3333, 1.0, 0.3435], ["H", 0.1667, 0.1667, 0.3435], ["H", 0.3333, 0.5, 0.3435], ["H", 0.5, 0.8333, 0.3435], ["H", 0.6667, 0.6667, 0.3435], ["H", 0.6667, 0.1667, 0.3435], ["H", 0.8333, 0.5, 0.3435], ["H", 0.0, 0.8333, 0.3435], ["H", 1.0, 0.3333, 0.3435], ["Ga", 0.0023, 0.4988, 0.0007], ["Ga", 0.1651, 0.8334, 0.0014], ["Ga", 0.0028, 0.0064, 0.9979], ["Ga", 0.162, 0.3307, 0.9998], ["Ga", 0.3305, 0.6643, 0.002], ["Ga", 0.3362, 0.169, 0.0008], ["Ga", 0.4982, 0.4987, 0.9996], ["Ga", 0.6685, 0.8351, 0.0004], ["Ga", 0.499, 0.9994, 0.0033], ["Ga", 0.6676, 0.3357, 0.0004], ["Ga", 0.8343, 0.6642, 0.9994], ["Ga", 0.8317, 0.1722, 0.9996], ["N", 0.1669, 0.669, 0.0143], ["N", 0.3319, 0.0002, 0.0148], ["N", 0.1698, 0.168, 0.0137], ["N", 0.3298, 0.4976, 0.0136], ["N", 0.5001, 0.8318, 0.0147], ["N", 0.4997, 0.335, 0.0142], ["N", 0.667, 0.6669, 0.0127], ["N", 0.8341, 0.0035, 0.0126], ["N", 0.6636, 0.1673, 0.0143], ["N", 0.8367, 0.5006, 0.0144], ["N", 0.9988, 0.8368, 0.0124], ["N", 0.9994, 0.3326, 0.0152], ["Ga", 0.1663, 0.6667, 0.056], ["Ga", 0.3329, 0.0003, 0.0563], ["Ga", 0.167, 0.1669, 0.0554], ["Ga", 0.3324, 0.4988, 0.0555], ["Ga", 0.5003, 0.8329, 0.0563], ["Ga", 0.4999, 0.3336, 0.0557], ["Ga", 0.6668, 0.6665, 0.0551], ["Ga", 0.834, 0.0011, 0.0549], ["Ga", 0.6672, 0.1676, 0.0559], ["Ga", 0.8341, 0.5001, 0.0557], ["Ga", 0.9993, 0.8342, 0.055], ["Ga", 0.0, 0.3332, 0.056], ["N", 0.0, 0.5, 0.0695], ["N", 0.1667, 0.8333, 0.0695], ["N", 0.0, 0.0, 0.0695], ["N", 0.1667, 0.3333, 0.0695], ["N", 0.3333, 0.6667, 0.0695], ["N", 0.3333, 0.1667, 0.0695], ["N", 0.5, 0.5, 0.0695], ["N", 0.6667, 0.8333, 0.0695], ["N", 0.5, 0.0, 0.0695], ["N", 0.6667, 0.3333, 0.0695], ["N", 0.8333, 0.6667, 0.0695], ["N", 0.8333, 0.1667, 0.0695], ["Ga", 0.0, 0.5, 0.1114], ["Ga", 0.1667, 0.8333, 0.1114], ["Ga", 0.0, 0.0, 0.1114], ["Ga", 0.1667, 0.3333, 0.1114], ["Ga", 0.3333, 0.6667, 0.1114], ["Ga", 0.3333, 0.1667, 0.1114], ["Ga", 0.5, 0.5, 0.1114], ["Ga", 0.6667, 0.8333, 0.1114], ["Ga", 0.5, 0.0, 0.1114], ["Ga", 0.6667, 0.3333, 0.1114], ["Ga", 0.8333, 0.6667, 0.1114], ["Ga", 0.8333, 0.1667, 0.1114], ["N", 0.1667, 0.6667, 0.1252], ["N", 0.3333, 1.0, 0.1252], ["N", 0.1667, 0.1667, 0.1252], ["N", 0.3333, 0.5, 0.1252], ["N", 0.5, 0.8333, 0.1252], ["N", 0.5, 0.3333, 0.1252], ["N", 0.6667, 0.6667, 0.1252], ["N", 0.8333, 1.0, 0.1252], ["N", 0.6667, 0.1667, 0.1252], ["N", 0.8333, 0.5, 0.1252], ["N", 0.0, 0.8333, 0.1252], ["N", 1.0, 0.3333, 0.1252], ["Ga", 0.1667, 0.6667, 0.1672], ["Ga", 0.3333, 1.0, 0.1672], ["Ga", 0.1667, 0.1667, 0.1672], ["Ga", 0.3333, 0.5, 0.1672], ["Ga", 0.5, 0.8333, 0.1672], ["Ga", 0.5, 0.3333, 0.1672], ["Ga", 0.6667, 0.6667, 0.1672], ["Ga", 0.8333, 1.0, 0.1672], ["Ga", 0.6667, 0.1667, 0.1672], ["Ga", 0.8333, 0.5, 0.1672], ["Ga", 0.0, 0.8333, 0.1672], ["Ga", 1.0, 0.3333, 0.1672], ["N", 0.0, 0.5, 0.1809], ["N", 0.1667, 0.8333, 0.1809], ["N", 0.0, 0.0, 0.1809], ["N", 0.1667, 0.3333, 0.1809], ["N", 0.3333, 0.6667, 0.1809], ["N", 0.3333, 0.1667, 0.1809], ["N", 0.5, 0.5, 0.1809], ["N", 0.6667, 0.8333, 0.1809], ["N", 0.5, 0.0, 0.1809], ["N", 0.6667, 0.3333, 0.1809], ["N", 0.8333, 0.6667, 0.1809], ["N", 0.8333, 0.1667, 0.1809], ["Ga", 0.0, 0.5, 0.2229], ["Ga", 0.1667, 0.8333, 0.2229], ["Ga", 0.0, 0.0, 0.2229], ["Ga", 0.1667, 0.3333, 0.2229], ["Ga", 0.3333, 0.6667, 0.2229], ["Ga", 0.3333, 0.1667, 0.2229], ["Ga", 0.5, 0.5, 0.2229], ["Ga", 0.6667, 0.8333, 0.2229], ["Ga", 0.5, 0.0, 0.2229], ["Ga", 0.6667, 0.3333, 0.2229], ["Ga", 0.8333, 0.6667, 0.2229], ["Ga", 0.8333, 0.1667, 0.2229], ["N", 0.1667, 0.6667, 0.2366], ["N", 0.3333, 1.0, 0.2366], ["N", 0.1667, 0.1667, 0.2366], ["N", 0.3333, 0.5, 0.2366], ["N", 0.5, 0.8333, 0.2366], ["N", 0.5, 0.3333, 0.2366], ["N", 0.6667, 0.6667, 0.2366], ["N", 0.8333, 1.0, 0.2366], ["N", 0.6667, 0.1667, 0.2366], ["N", 0.8333, 0.5, 0.2366], ["N", 0.0, 0.8333, 0.2366], ["N", 1.0, 0.3333, 0.2366], ["H", 0.3333, 1.0, 0.2585], ["H", 0.1667, 0.1667, 0.2585], ["H", 0.3333, 0.5, 0.2585], ["H", 0.5, 0.8333, 0.2585], ["H", 0.6667, 0.6667, 0.2585], ["H", 0.6667, 0.1667, 0.2585], ["H", 0.8333, 0.5, 0.2585], ["H", 0.0, 0.8333, 0.2585], ["H", 1.0, 0.3333, 0.2585], ["O", 0.4633, 0.7775, 0.7071], ["Ta", 0.6425, 0.1283, 0.6682], ["O", 0.3521, 0.1476, 0.9608], ["O", 0.2927, 0.4431, 0.725], ["O", 0.8267, 0.2159, 0.9623], ["O", 0.4637, 0.7241, 0.9038], ["B", 0.7377, 0.9768, 0.6542], ["O", 0.6454, 0.8463, 0.9604], ["O", 0.3144, 0.014, 0.753], ["O", 0.0166, 0.0427, 0.9593], ["B", 0.2509, 0.4464, 0.852], ["B", 0.3495, 0.9648, 0.8287], ["O", 0.345, 0.6865, 0.9618], ["O", 0.8411, 0.1199, 0.8477], ["O", 0.6986, 0.7542, 0.8183], ["B", 0.7201, 0.385, 0.6662], ["B", 0.4237, 0.5877, 0.6503], ["O", 0.0006, 0.4498, 0.6418], ["B", 0.8184, 0.4082, 0.8621], ["O", 0.7501, 0.4483, 0.7562], ["Ta", 0.7539, 0.5023, 0.9341], ["O", 0.5355, 0.1786, 0.7723], ["O", 0.1899, 0.8521, 0.9611], ["O", 0.5051, 0.0239, 0.6415], ["O", 0.7362, 0.4675, 0.8584], ["O", 0.9063, 0.8623, 0.6822], ["O", 0.1877, 0.8037, 0.6381], ["O", 0.9829, 0.0431, 0.7308], ["O", 0.6626, 0.8409, 0.7492], ["O", 0.2292, 0.6122, 0.6984], ["B", 0.7537, 0.1462, 0.8633], ["O", 0.4045, 0.3104, 0.8004], ["O", 0.0337, 0.3403, 0.6829], ["O", 0.57, 0.5565, 0.7724], ["O", 0.0733, 0.6785, 0.775], ["O", 0.4935, 0.9586, 0.7551], ["O", 0.1158, 0.2972, 0.9613], ["Ta", 0.0538, 0.957, 0.707], ["O", 0.435, 0.9288, 0.9129], ["B", 0.6707, 0.7632, 0.8468], ["B", 0.3939, 0.5793, 0.896], ["O", 0.8903, 0.1797, 0.7975], ["O", 0.5712, 0.8015, 0.8518], ["O", 0.4881, 0.5254, 0.6384], ["B", 0.8416, 0.7194, 0.8794], ["O", 0.478, 0.9765, 0.9628], ["Ta", 0.4852, 0.882, 0.8736], ["O", 0.264, 0.0024, 0.8441], ["O", 0.3066, 0.9023, 0.803], ["O", 0.0022, 0.5013, 0.7316], ["B", 0.3667, 0.6599, 0.6947], ["B", 0.9896, 0.9922, 0.8029], ["O", 0.8461, 0.7084, 0.7692], ["B", 0.6395, 0.4365, 0.8375], ["Ta", 0.9646, 0.3476, 0.9367], ["Ta", 0.7038, 0.7404, 0.7776], ["O", 0.6642, 0.3663, 0.9627], ["O", 0.5132, 0.4265, 0.8441], ["B", 0.4014, 0.3725, 0.8255], ["O", 0.9819, 0.1828, 0.9231], ["B", 0.2935, 0.1867, 0.6679], ["O", 0.8888, 0.9588, 0.7821], ["O", 0.2608, 0.7828, 0.8715], ["B", 0.9158, 0.8543, 0.6515], ["Ta", 0.4884, 0.8217, 0.9424], ["O", 0.2844, 0.3787, 0.8319], ["B", 0.4493, 0.0537, 0.7602], ["Ta", 0.5955, 0.9446, 0.7248], ["Ta", 0.9106, 0.1264, 0.7585], ["Ta", 0.1629, 0.872, 0.7753], ["B", 0.1815, 0.8404, 0.6632], ["O", 0.1449, 0.3393, 0.6402], ["O", 0.3494, 0.5534, 0.8686], ["O", 0.0537, 0.3001, 0.7489], ["O", 0.1163, 0.4164, 0.8527], ["O", 0.0832, 0.4482, 0.9021], ["O", 0.4695, 0.4997, 0.9615], ["O", 0.3639, 0.6586, 0.6394], ["O", 0.8361, 0.6525, 0.9033], ["O", 0.6903, 0.8554, 0.6411], ["O", 0.7325, 0.7353, 0.8688], ["B", 0.9116, 0.1339, 0.8232], ["O", 0.715, 0.502, 0.6702], ["O", 0.4025, 0.312, 0.6782], ["O", 0.7682, 0.1172, 0.7371], ["O", 0.5742, 0.4603, 0.9199], ["O", 0.7875, 0.1109, 0.6412], ["O", 0.633, 0.5832, 0.7081], ["O", 0.415, 0.5788, 0.6807], ["O", 0.9718, 0.7916, 0.8648], ["O", 0.6719, 0.4217, 0.8101], ["O", 0.0608, 0.8439, 0.7385], ["O", 0.9838, 0.9814, 0.639], ["Ta", 0.4429, 0.4338, 0.7088], ["O", 0.4667, 0.9819, 0.8419], ["B", 0.7405, 0.575, 0.6954], ["O", 0.8403, 0.647, 0.9607], ["Ta", 0.3264, 0.9942, 0.9412], ["O", 0.8664, 0.6301, 0.7087], ["O", 0.1886, 0.1181, 0.6883], ["O", 0.1684, 0.8712, 0.6883], ["O", 0.0373, 0.4975, 0.9625], ["O", 0.8332, 0.3952, 0.9193], ["B", 0.0387, 0.1645, 0.9475], ["B", 0.4753, 0.4789, 0.9335], ["B", 0.0607, 0.3791, 0.6531], ["O", 0.7485, 0.2648, 0.8625], ["O", 0.6588, 0.04, 0.8811], ["O", 0.2963, 0.1356, 0.6423], ["O", 0.9576, 0.4889, 0.8651], ["O", 0.0017, 0.0791, 0.8244], ["O", 0.7438, 0.3121, 0.6869], ["O", 0.4656, 0.3326, 0.7376], ["B", 0.0542, 0.4517, 0.8745], ["O", 0.6711, 0.3039, 0.6414], ["O", 0.377, 0.4831, 0.9152], ["Ta", 0.1628, 0.8766, 0.8733], ["O", 0.8698, 0.7273, 0.6401], ["Ta", 0.1122, 0.4336, 0.7166], ["Ta", 0.9155, 0.6028, 0.7462], ["Ta", 0.5619, 0.3633, 0.7753], ["O", 0.5362, 0.0559, 0.7017], ["O", 0.2194, 0.9809, 0.9066], ["O", 0.0785, 0.9416, 0.7997], ["O", 0.7098, 0.9953, 0.6829]]}, "definitions": "The barrier for holes is the channel's valence edge less the insulator's, and that for electrons is the insulator's conduction edge less the channel's. By our own rule, the glass's valence edge passes over one filled level for every 20 anions, which in oxides usually puts it 0.2 to 0.7 eV under the highest, and with nitrogen can put it further. Its conduction edge passes over up to as many empty levels that are spread over fewer than ten atoms.", "run_times": ["r²SCAN and HSE06 on the channel's crystal (4 atoms): 11 s on 16 vCPUs (Intel Xeon).", "melt, quench and vibrations of the glass with PET-MAD, 6 runs (116 atoms): 1,143 to 2,749 s each on 4 vCPUs (AMD EPYC, Intel Xeon).", "r²SCAN relaxation of the glass in the DFT code, 6 runs (116 atoms): 215 to 746 s each on 16 vCPUs (AMD EPYC, Intel Xeon).", "levels of the glass in the DFT code, once with HSE06 and twice with dielectric-dependent PBE0, 6 runs (116 atoms): 225 to 488 s each on 16 vCPUs (AMD EPYC, Intel Xeon).", "melt and quench of the insulator on the channel with PET-MAD, 10 runs (293 atoms): 819 to 2,374 s each on 16 vCPUs (AMD EPYC, Intel Xeon).", "r²SCAN relaxation of the stack in the DFT code, 10 runs (383 atoms): 414 to 1,333 s each on 16 vCPUs (AMD EPYC, Intel Xeon)."]}